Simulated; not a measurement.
{"formula": "OsB2", "space_group": "Pmmn", "property": "relaxed structure and ground state", "method": {"name": "PBEsol", "program": "dft", "in_general": "The crystal is relaxed with density functional theory in a plane-wave PAW code, using PBEsol, a GGA functional, with spin. DFT starts from a learned potential's guess (PET-MAD or PET-OMat) where that lies near the starting structure, and from the starting structure too where the guess goes far. A few collinear magnetic orders are tried wherever a moment survives, and the relaxation keeps the starting symmetry unless such an order lowers it. All this is at 0 K, for perfectly ordered crystals, without zero-point energy, spin–orbit coupling, a Hubbard U or long-range dispersion forces."}, "values": {"volume_Å3_per_atom": 9.05, "density_g_per_cm3": 12.96, "formation_energy_eV_per_atom": -0.234, "band_gap_eV": 0.0, "magnetic_order": "none"}, "structure": {"origin_choice": 2, "cell": {"a": 2.862, "b": 4.667, "c": 4.064}, "sites": [["Os", "2a", 0.25, 0.25, 0.1539], ["B", "4e", 0.25, 0.0556, 0.6383]], "relaxed_in": "PBEsol", "starting_structure": "a measured one from the Crystallography Open Database", "before_relaxation": {"space_group": "Pmmn", "origin_choice": 2, "cell": {"a": 2.872, "b": 4.684, "c": 4.076}, "sites": [["Os", "2a", 0.25, 0.25, 0.1535], ["B", "4e", 0.25, 0.058, 0.632]]}}, "measured": ["Measured at an unlisted temperature: a = 2.872 Å, b = 4.684 Å and c = 4.076 Å (Acta Chemica Scandinavica, 1963; COD 1510804). The relaxed volume is 1.0% smaller. In the measured cell, the relaxed fractional coordinates put every atom within 0.03 Å of its measured place."], "notes_on_the_results": {"notes": ["Relaxed OsB₂: space group Pmmn, 6 atoms in the primitive cell, 9.05 Å³ per atom, 12.96 g/cm³", "Neighbours: Os has 8 B (2 at 2.17, 4 at 2.19 and 2 at 2.28 Å) and 6 Os (2 at 2.86 and 4 at 3.01 Å). B has 3 B (1 at 1.81 and 2 at 1.89 Å) and 4 Os (1 at 2.17, 2 at 2.19 and 1 at 2.28 Å).", "Formation energy: −0.234 eV per atom, from hcp Os (space group P6_3/mmc) and α-rhombohedral B (space group R-3m).", "Magnetism: no moments. No lower state came from starting with parallel spins.", "Band gap (PBEsol): none, so it is a metal. The density of states at the Fermi level, averaged over about 0.1 eV, is 0.20 per eV per atom."]}, "run_times": {"this_calculation": ["PBEsol single point, 5 runs (6 atoms): from 4 s (160 k-points, spin-polarised) to 6 s (1,584 k-points) on 4 vCPUs (AMD EPYC), summing to 23 s.", "PBEsol relaxation (6 atoms, 672 k-points, 7 steps): 9 s on 4 vCPUs (AMD EPYC).", "PBEsol relaxation (6 atoms, 1,584 k-points, 4 steps): 6 s on 16 vCPUs (AMD EPYC).", "PBEsol single point with band energies (6 atoms, 756 k-points, bands at 615 k-points): 7 s on 4 vCPUs (AMD EPYC).", "Together these used 4.2 vCPU-minutes."]}}